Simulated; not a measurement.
{"formula": "VMo2Te6", "space_group": "C2/m", "property": "magnetic ground state among collinear orders", "method": {"name": "r²SCAN+rVV10", "program": "dft", "known_error": "On metals of V to Ni other than oxides and halides in our tests, it told rightly whether a magnet has a net moment or is an antiferromagnet in 82 of 96, made strong magnets' net moments 14% too large on average, and gave moments to 13 of 22 that have no magnetic order. Its competing phases and elements may have used any of our builds. Put on one zero, their energies agreed within 0.13 meV per atom in nine of ten, but about one magnetic run in fifty ended in another state."}, "notes": ["The moments are spins alone, and a site's is that within a sphere whose radius is about 0.4 of its atom's shortest bond.", "A label such as Te2 counts that element's sites, in the structure's order.", "The values with spin–orbit coupling rest on a further run, with no atom moved and the spins started along c. All the others leave it out.", "Plain r²SCAN's moments in the antiferromagnetic metals that we tested were about right where the measured ones are large, but 1 to 2 μB too high where those are about 2 μB or less. Plain r²SCAN also gives moments, small or large, to many metals that have no magnetic order."], "caution": "Some of these results are doubtful; see the notes after them.", "structure": {"cell": {"a": 17.554, "b": 3.441, "c": 8.172, "beta": 107.07}, "sites": [["V", "2a", 0, 0, 0], ["Mo", "4i", 0.3105, 0, 0.6098], ["Te", "4i", 0.1571, 0, 0.6128], ["Te", "4i", 0.1654, 0, 0.1074], ["Te", "4i", 0.482, 0, 0.7356]], "relaxed_in": "r²SCAN+rVV10", "starting_structure": "a calculated one from the Alexandria database"}, "values": {"magnetic_order": "antiferromagnetic", "kind_of_order_is_decided_in_this_method": true, "net_moment_μB_per_formula_unit": 0.0, "site_moments_μB": {"V": [1.9, -1.9], "Mo": [0.16, -0.16], "Te2": [0.03, -0.03], "Te3": [0.08, -0.08]}, "with_spin_orbit": {"sizes_of_spin_moments_μB": {"V": 1.89}}, "without_it_on_the_same_k_points": {"sizes_of_spin_moments_μB": {"V": 1.87}}, "list_of_orders": [{"order": "the ground state's order (spins opposed in none of the V–V pairs at 3.44 Å, none at 8.18 Å and all at 8.95 Å)", "energy_meV_per_magnetic_atom": -5.7}, {"order": "spins opposed in none of the V–V pairs at 3.44 Å, all at 8.18 Å and none at 8.95 Å", "energy_meV_per_magnetic_atom": -2.1}, {"order": "spins opposed in none of the V–V pairs at 3.44 Å, half at 8.18 Å and all at 8.95 Å", "energy_meV_per_magnetic_atom": -1.9}, {"order": "spins opposed in none of the V–V pairs at 3.44 Å, all at 8.18 Å and half at 8.95 Å", "energy_meV_per_magnetic_atom": -0.5}, {"order": "parallel spins", "energy_meV_per_magnetic_atom": 0}, {"order": "spins opposed in all of the V–V pairs at 3.44 Å, all at 8.18 Å and half at 8.95 Å", "energy_meV_per_magnetic_atom": 51}]}, "ground_state": {"method": "r²SCAN+rVV10", "program": "dft", "energy_above_hull_meV_per_atom": 81}, "notes_on_the_results": {"notes": ["By their coarse meshes of k-points, the list's energies can be several meV off.", "Spins are parallel out to 8.87 Å, and opposed in all of the V–V pairs at 8.94 Å and in all at 10.18 Å. The spins form alternating (100) layers, 8.4 Å apart.", "This is the lowest state found from 16 collinear starts. The list's distances and energies, per V, are from rougher runs with fewer k-points, on the structure relaxed from parallel spins. With the two compared states relaxed and with the full k-points, this state lies 6.6 meV per V below parallel spins. The list leaves out further states, from +3.4 up."]}}